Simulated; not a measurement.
{"formula": "ScIr3B4", "space_group": "P6_3/m", "property": "vacancy", "of": {"defect": "Sc vacancy", "charge": 0}, "method": {"name": "r²SCAN supercell, relaxed in a fixed cell", "program": "dft", "known_error": "In 25 pure metals the vacancy's energy was 0.3 eV from the measured one on average and up to 1.1 eV off; no alloy or metallic compound was checked, and of magnetic compounds only two oxides, whose O vacancies were 0.3 and 0.9 eV too high."}, "notes": ["It is in a supercell of 96 atoms that repeats every 10.3 Å.", "In the compound the chemical potential of Sc is at most its element's, and wherever it is lower, the vacancy costs less by as much.", "The values leave out spin–orbit coupling."], "values": {"formation_energy_with_its_atom_put_in_its_element_eV": 4.1, "the_same_with_no_atom_moved_eV": 4.68, "element_as": "hcp Sc (space group P6_3/mmc, ferromagnetic in r²SCAN, unlike the real metal; the moments lower that metal by about 40 meV per Sc atom)", "change_of_net_moment_muB": 0.0}, "structure": {"cell": {"a": 7.58, "c": 3.457}, "sites": [["Sc", "2c", "1/3", "2/3", 0.25], ["Ir", "6h", 0.3295, 0.0766, 0.25], ["B", "2b", 0, 0, 0], ["B", "6h", 0.4516, 0.4014, 0.25]], "relaxed_in": "r²SCAN", "starting_structure": "a measured one from the Crystallography Open Database"}, "ground_state": {"method": "r²SCAN", "program": "dft", "energy_above_hull_meV_per_atom": 0, "magnetic_order": "none"}, "notes_on_the_results": {"notes": ["Relaxing moves the nearest atoms: 9 B by 0.12 Å inwards on average; 6 Ir by 0.02 Å outwards.", "A learned potential (PET-OMat) gave DFT its first guess, and found no other low minimum by pushing the atoms around this vacancy."]}, "run_times": {"this_property": ["The learned potential PET-OMat, relaxations of a supercell with a vacancy (95 atoms, 1 defect position): 53 s on 16 vCPUs (AMD EPYC).", "r²SCAN relaxation in a fixed cell, 2 runs (3×3×3 k-mesh): 53 s (95 atoms, 5 steps) and 1.7 min (96 atoms, 4 steps) on 16 vCPUs (AMD EPYC).", "r²SCAN single point, 5 runs: from 14 s (16 atoms, 972 k-points) to 2.3 min (95 atoms, 162 k-points) on 16 vCPUs (AMD EPYC), summing to 6.4 min.", "r²SCAN single point (16 atoms, 162 k-points): 10 s on 4 vCPUs (AMD EPYC).", "Together these used 2.6 vCPU-hours.", "Its runs, timed or not, include those on the perfect crystal, but not any shared ones behind its element's energy."]}}